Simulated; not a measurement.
{"formula": "La2Pt5Cu5", "space_group": "Pmmm", "property": "electric field gradients and quadrupole couplings", "method": {"name": "r²SCAN", "program": "dft", "known_error": "These runs use's own PAW data, which differ from the ground state's."}, "notes": ["The gradients are for atoms at rest. Vzz is the tensor's principal value of largest size. A coupling is the size of eQVzz/h, for the isotope's tabulated quadrupole moment Q (Stone, IAEA, INDC(NDS)-0833, 2021). A site's number counts its element's sites in the structure's order.", "Spin–orbit coupling is left out, which can move the gradients at and beside Pt. In our tests it moved some heavy elements' by next to nothing, and Bi's in Bi₂Se₃ by over half."], "caution": "Some of these results are doubtful; see the notes after them.", "structure": {"cell": {"a": 4.068, "b": 5.492, "c": 9.094}, "sites": [["La", "1a", 0, 0, 0], ["La", "1g", 0, 0.5, 0.5], ["Pt", "1d", 0.5, 0, 0.5], ["Pt", "4v", 0.5, 0.2503, 0.2407], ["Cu", "1f", 0.5, 0.5, 0], ["Cu", "2q", 0, 0, 0.3307], ["Cu", "2r", 0, 0.5, 0.1551]], "relaxed_in": "r²SCAN", "starting_structure": "a guess, made by putting other elements into another crystal's structure, and relaxing or resizing it with learned potentials"}, "values": {"sites": {"La1": {"Vzz_1e21_V_per_m2": 5.65, "asymmetry": 0.97, "isotope": "139La", "quadrupole_coupling_size_MHz": 28.1, "highest_NQR_line_MHz": 5.42}, "La2": {"Vzz_1e21_V_per_m2": 7.83, "asymmetry": 0.19, "isotope": "139La", "quadrupole_coupling_size_MHz": 39.0, "highest_NQR_line_MHz": 8.33}, "Pt1": {"Vzz_1e21_V_per_m2": -26.3, "asymmetry": 0.52, "Vzz_axis": "along c"}, "Pt2": {"Vzz_1e21_V_per_m2": -30.0, "asymmetry": 0.41, "Vzz_axis": "at 52° to its shortest bond (to Cu)"}, "Cu1": {"Vzz_1e21_V_per_m2": -5.62, "asymmetry": 0.03, "isotope": "63Cu", "quadrupole_coupling_size_MHz": 29.9, "highest_NQR_line_MHz": 14.9}, "Cu2": {"Vzz_1e21_V_per_m2": -5.49, "asymmetry": 0.05, "isotope": "63Cu", "quadrupole_coupling_size_MHz": 29.2, "highest_NQR_line_MHz": 14.6}, "Cu3": {"Vzz_1e21_V_per_m2": -6.1, "asymmetry": 0.33, "isotope": "63Cu", "quadrupole_coupling_size_MHz": 32.5, "highest_NQR_line_MHz": 16.5}}}, "ground_state": {"method": "r²SCAN", "program": "dft", "energy_above_hull_meV_per_atom": 2, "magnetic_order": "none"}, "notes_on_the_results": {"notes": ["By Löwdin's projections in the DFT code, Pt1's d orbitals hold 9.11 electrons, and dxy + dx²−y² − (dxz + dyz)/2 − dz² is +0.10, with z along the axis of Vzz; Pt2's d orbitals hold 9.11 electrons, and dxy + dx²−y² − (dxz + dyz)/2 − dz² is +0.09, with z along the axis of Vzz. These counts move charge from anions to cations, so they compare only between sites with like neighbours, and to about 0.03 electron. A positive imbalance makes Vzz more positive, but uneven p orbitals, which aren't counted, often outweigh it.", "The gradient at Pt1 and Pt2 is what is left of large parts that cancel.", "At La1, La2, Cu1, Cu2 and Cu3, a coarser mesh of k-points may change the gradient by up to a quarter, or by 0.04 × 10²¹ V/m² where it is small.", "We haven't compared a gradient at Pt1 and Pt2 with measurement, so the known error doesn't cover it.", "Where the asymmetry is near 1, Vzz's sign and axis say little.", "The remaining notes are on the crystal's structure and ground state.", "Learned potentials relaxed some other structures of this formula and put them higher, and DFT didn't calculate them, so one may still be lower."]}, "run_times": {"this_property": ["r²SCAN single point with electric field gradients (12 atoms, 880 k-points): 2.2 min on 4 vCPUs (Intel Xeon).", "r²SCAN single point with electric field gradients on a coarser k-mesh as a check (12 atoms, 432 k-points): 55 s on 4 vCPUs (Intel Xeon).", "r²SCAN single point (12 atoms, 432 k-points): 95 s on 4 vCPUs (Intel Xeon).", "Together these used 19 vCPU-minutes."]}}